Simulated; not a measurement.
{"molecule": "ZnCl(OMe)", "what": "The cross section and rate for the ionisation of chloro(methoxo)zinc by electrons, with its polarisability, in the gas", "formula": "CH3ClOZn", "ligands": {"OMe": "methoxo"}, "about": "Each species is calculated as one molecule in vacuum, in its lowest form found. Molecules are chosen to fill series, and some have never been made.", "series": ["The ions of MCl(OMe), in the gas", "The ions of Zn(OMe)X, in the gas", "The ions of ZnClX, in the gas", "The ions of ZnCl₂₋ₙ(OMe)ₙ, in the gas"], "method": {"structure": "The lowest form found of the neutral, a singlet, from starts that the learned potential OrbMol-v2 proposed. It was relaxed in ωB97X-D3(BJ), in PySCF.", "cross_section": "The binary-encounter-Bethe (BEB) model of Kim and Rudd (Phys. Rev. A 50, 3954), a formula with no fitted constant, on the binding and kinetic energies of Hartree–Fock orbitals from PySCF 2.15.1. Those are in def2-TZVP. The level with the largest share (97%) of the orbital that ωB97X-D3(BJ)'s ion lacks is moved to ωB97M-V's vertical ionisation energy, as is any that lies above that, and the others keep Hartree–Fock's energies, which are often too deep. The rates depend strongly on those levels, so they're rougher than the peak. It's the total over all the ions that a collision gives, but leaves out excitation followed by autoionisation. Orbitals of like energies are listed together. Atoms beyond Ne have that basis uncontracted, and SBKJC core potentials, after Huo and Kim (Chem. Phys. Lett. 319, 576). Ionisation from those cores is left out.", "on_G₀W₀'s_levels": "The same sum, on ωB97X-D3(BJ)'s orbitals in that basis, with their binding energies from PySCF's G₀W₀ (density-fitted, by analytic continuation), and with no level moved. Each estimates a band of the photoelectron spectrum, without spin–orbit coupling, though beyond about 20 eV a real band often breaks up into satellites. Levels that DFT puts deeper than 40 eV only keep DFT's energies, and are marked so. A level's make-up is Löwdin's, in the free atoms' orbitals.", "dipole_and_polarisability": "ωB97M-V without its VV10 term, in PySCF, with all electrons in x2c-TZVPPall and diffuse functions. The polarisability is the electronic part alone, from the dipole in small static fields."}, "checks_against_measurements": ["On 13 measured peak cross sections of main-group molecules (etchants, CO2 and halides of Si, Ga, Ge and Sn), BEB on Hartree–Fock's levels is off by a mean of 1.54 Å² (20.6%), and it misses the limits that were set beforehand (20% in values, 50% in their differences, and 85% of those with the right sign). Its mean signed error is -9.8%, and its largest is 3.71 Å². Its differences between related molecules are 38% off, and 10 of the 11 that are clearly not zero have the right sign. On those 13, BEB on G₀W₀'s levels is off by 22.7%, and misses the limits too. On 7 more (alcohols, oxides of nitrogen and C2H2), which are too few to judge, the two are off by 12.5% and 20.6%, or 16.1% and 19.5% with a rough value for SiMe4.", "The rates, and the cross sections away from the peak, aren't checked.", "On 240 measured photoelectron bands up to 20 eV, of 50 small closed-shell molecules with no metal (matched in order), G₀W₀ is off by a mean of 0.24 eV (1.6%) and at most 1.0 eV, which passes the limit of 3% that was set beforehand. On 58 measured first bands of closed shells, many with heavy atoms, G₀W₀ is off by a mean of 0.15 eV (1.3%) and at most 0.5 eV, which passes the limit of 3% that was set beforehand. Radicals' aren't checked.", "On 16 measured polarisabilities (of hydrides, halides, three metallocenes and OsO4), ωB97M-V is off by a mean of 0.31 Å³ (3.6%), which passes the limit of 6% that was set beforehand, as do its trends. It had no case like this one, so this counts as unchecked."], "vertical_ionisation_energy_eV": {"ωB97M-V": 10.12, "PBE0-D3(BJ)": 9.93, "r²SCAN-D4": 9.73, "B2GP-PLYP-D3(BJ)": 10.23, "CCSD(T)": 10.27}, "Hartree–Fock_orbitals_[binding_eV,kinetic_eV,electrons]": [[11.6, 56.7, 2, "moved to the ionisation energy"], [11.8, 53.9, 2], [12.4, 26.1, 4], [13.8, 30.0, 2], [15.7, 56.6, 2], [16.5, 35.3, 2], [16.7, 44.4, 2], [22.3, 242.6, 2], [23.0, 298.6, 8], [24.8, 69.1, 2], [29.0, 21.1, 2], [35.4, 71.0, 2], [107.4, 151.1, 6], [159.7, 79.1, 2], [306.6, 436.0, 2], [558.5, 794.5, 2]], "BEB_cross_section_Å²": {"12 eV": 0.179, "15 eV": 1.17, "20 eV": 3.25, "30 eV": 6.31, "50 eV": 9.12, "70 eV": 9.9, "100 eV": 9.89, "200 eV": 8.3, "500 eV": 5.23, "1000 eV": 3.3}, "its_peak": {"eV": 83, "Å²": 9.99}, "BEB_rate_coefficient_for_Maxwellian_electrons_m³_per_s": {"kT = 2 eV": {"value": 1.7e-16, "with_the_methods'_highest_and_lowest_ionisation_energies": [1.6e-16, 1.9e-16]}, "kT = 3 eV": {"value": 1.6e-15, "with_the_methods'_highest_and_lowest_ionisation_energies": [1.5e-15, 1.7e-15]}, "kT = 5 eV": {"value": 1.1e-14, "with_the_methods'_highest_and_lowest_ionisation_energies": [1.1e-14, 1.2e-14]}, "kT = 10 eV": {"value": 6.3e-14, "with_the_methods'_highest_and_lowest_ionisation_energies": [6.3e-14, 6.4e-14]}}, "on_G₀W₀'s_levels": {"G₀W₀_levels_[binding_eV,kinetic_eV,electrons,make-up]": [[10.4, 63.6, 2, "73% O 2p"], [10.9, 58.5, 2, "64% O 2p"], [11.9, 29.1, 4, "94% Cl 3p"], [13.3, 36.4, 2, "77% Cl 3p"], [14.7, 70.5, 2, "46% O 2p, 25% C 2p"], [15.4, 37.8, 2, "50% C 2p, 26% H 1s"], [15.6, 63.3, 2, "40% C 2p, 24% O 2p"], [18.3, 229.4, 2, "73% Zn 3d"], [18.4, 295.5, 8, "97% Zn 3d"], [22.2, 52.4, 2, "35% C 2s, 30% H 1s"], [24.8, 18.5, 2, "92% Cl 3s"], [30.2, 71.1, 2, "67% O 2s"], [91.7, 150.4, 6, "100% Zn 3p", "DFT's"], [138.9, 78.7, 2, "100% Zn 3s", "DFT's"], [280.6, 435.6, 2, "99% C 1s", "DFT's"], [522.5, 793.9, 2, "100% O 1s", "DFT's"]], "BEB_cross_section_Å²": {"12 eV": 0.224, "15 eV": 1.35, "20 eV": 3.59, "30 eV": 6.92, "50 eV": 9.92, "70 eV": 10.8, "100 eV": 10.8, "200 eV": 9.13, "500 eV": 5.8, "1000 eV": 3.67}, "its_peak": {"eV": 84, "Å²": 10.9}, "BEB_rate_coefficient_for_Maxwellian_electrons_m³_per_s": {"kT = 2 eV": 1.9e-16, "kT = 3 eV": 1.8e-15, "kT = 5 eV": 1.3e-14, "kT = 10 eV": 7e-14}, "agreement": "Its first level, at 10.41 eV, is 3% above ωB97M-V's vertical ionisation energy. Its peak is 9% above that on Hartree–Fock's levels, and its rate at kT = 3 eV is 14% above theirs."}, "in_ωB97M-V": {"dipole_moment_D": 1.52, "mean_polarisability_Å³": 8.09}, "atoms_in_ωB97X-D3(BJ)_Å": "Zn 0.000 0.000 0.000; Cl 1.318 -1.486 -0.631; C -1.271 1.890 1.682; O -1.165 1.254 0.427; H -1.496 1.183 2.491; H -0.357 2.437 1.951; H -2.091 2.614 1.633", "run_times": ["ωB97X-D3(BJ) relaxations of a neutral species, with its vibrations, and its single points in four functionals and with spin–orbit coupling, and its ions at that structure, its Hartree–Fock orbitals and its dipole in small fields, in PySCF (7 atoms): 408 s on 4 vCPUs (AMD EPYC).", "ωB97X-D3(BJ) single points of a neutral and its cation, with the neutral's Hartree–Fock orbitals and G0W0 levels, in PySCF (7 atoms): 43 s on 4 vCPUs (Intel Xeon)."]}